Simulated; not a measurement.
{"formula": "Rb2Cd2O3", "space_group": "P2_1/c", "property": "Bader charges", "method": {"name": "r²SCAN, with Bader's analysis of the density", "program": "our DFT code", "known_error": "In our tests on over 100 crystals, our DFT code's and VASP's mean charges of an element differed by 0.01 e in the median, and by about 0.3 e at most, in perchlorates, where our DFT code's match a calculation with all the electrons."}, "notes": ["Sites are numbered by element in the order of the structure's list, and are given only where an element's atoms differ by 0.05 e or more.", "A Bader charge is not an oxidation state: in a salt it's usually smaller, and in an alloy it also counts how the atoms share the space.", "Our own script averages the atoms' charges, and gives any maximum of the density on a bond between two like atoms of a non-metal or metalloid to those atoms.", "The remaining notes are on the crystal's structure and ground state.", "The gap of an oxide of Zn, Cd, In or tetravalent Sn in r²SCAN is often half the real one."], "values": {"mean_charges_e": {"Rb": 0.81, "Cd": 1.13, "O": -1.29}, "charges_of_unlike_sites_e": {"O1": -1.33, "O2": -1.27}, "mean_basin_volumes_Å3": {"Rb": 25.2, "Cd": 18.0, "O": 16.5}}, "structure": {"cell": {"a": 6.469, "b": 6.806, "c": 6.854, "beta": 115.72}, "sites": [["Rb", "4e", 0.1828, 0.1434, 0.4255], ["Cd", "4e", 0.3325, 0.6208, 0.5715], ["O", "2a", 0, 0, 0], ["O", "4e", 0.404, 0.6223, 0.2818]], "relaxed_in": "r²SCAN", "starting_structure": "a calculated one from the Materials Project"}, "ground_state": {"method": "r²SCAN", "program": "our DFT code", "energy_above_hull_meV_per_atom": 0, "magnetic_order": "none"}, "run_times": {"this_property": ["Our DFT code, r²SCAN single point with Bader charges (14 atoms, 144 k-points): 49 s on 4 vCPUs (Intel Xeon)."]}}